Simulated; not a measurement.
{"material": "amorphous W₅₈Ni₂₈Si₁₄", "nominal_atomic_percent": {"Ni": 28.0, "Si": 14.0, "W": 58.0}, "how_its_cells_were_made": "The learned potential PET-MAD-S 1.6 cooled 6 melts of about 100 atoms (starting temperature 2800 to 3100 K) at 31 to 34 K/ps, with its pressure corrected to DFT's, to 45% of their starting temperature, and then to 300 K in a few ps. VASP, in r²SCAN at one k-point, without spin, then relaxed each glass's atoms and volume at 0 K. So fast a quench leaves more disorder than a real glass has, and the composition may really crystallise or unmix.", "cell": "Number 5 of 6. One cell's values scatter about the glass's.", "atoms_in_the_cell": {"Ni": 28, "Si": 14, "W": 58}, "structure": {"method": "A learned potential's quench, relaxed in r²SCAN by VASP.", "cubic_cell_side_angstrom": 11.207, "positions_angstrom": {"Ni": [[8.22, 8.23, 4.92], [1.72, 3.03, 0.24], [8.69, 1.91, 0.46], [6.6, 10.67, 2.03], [4.98, 1.69, 8.55], [8.6, 8.19, 0.78], [10.57, 0.47, 5.05], [9.9, 0.91, 9.82], [6.78, 3.7, 0.75], [5.52, 5.77, 10.34], [3.52, 2.53, 4.71], [10.49, 9.4, 4.33], [4.92, 10.16, 5.27], [1.6, 3.9, 5.52], [4.93, 9.95, 0.47], [1.1, 2.1, 4.11], [3.14, 5.18, 0.75], [5.45, 5.6, 1.5], [8.76, 6.52, 6.23], [10.47, 2.92, 5.48], [9.41, 10.43, 0.06], [2.94, 0.06, 3.92], [4.25, 9.73, 7.39], [6.22, 8.12, 1.74], [8.95, 10.33, 6.3], [4.46, 0.56, 1.89], [0.76, 7.79, 9.03], [11.19, 4.46, 3.54]], "Si": [[5.98, 8.21, 4.36], [7.28, 6.16, 7.83], [2.45, 8.44, 7.75], [4.11, 0.84, 6.31], [7.41, 6.24, 0.56], [5.37, 8.06, 10.5], [0.16, 4.11, 1.31], [7.21, 9.8, 0.03], [0.58, 11.09, 3.22], [5.65, 3.29, 10.12], [9.3, 8.39, 7.46], [8.66, 8.81, 2.87], [1.29, 8.0, 11.2], [10.07, 8.57, 10.06]], "W": [[5.41, 1.13, 4.05], [0.94, 5.2, 10.2], [0.74, 10.39, 10.3], [3.6, 7.73, 1.1], [2.06, 5.84, 7.43], [4.13, 6.49, 3.31], [7.67, 7.81, 9.54], [4.93, 7.33, 8.07], [3.2, 9.32, 9.97], [0.02, 1.01, 0.82], [10.23, 6.86, 3.62], [2.66, 0.09, 8.31], [4.4, 3.0, 1.19], [3.12, 6.58, 9.76], [1.2, 6.46, 1.96], [10.08, 6.07, 8.54], [10.12, 2.3, 2.98], [1.75, 8.61, 3.55], [10.08, 6.26, 0.23], [2.3, 1.65, 2.14], [3.22, 3.07, 7.28], [1.99, 10.12, 5.84], [0.35, 3.7, 7.78], [1.59, 6.21, 4.61], [7.57, 2.1, 8.96], [11.12, 10.37, 7.74], [8.88, 4.38, 1.65], [8.48, 3.93, 7.17], [6.76, 0.4, 6.89], [7.33, 10.49, 4.34], [5.32, 4.57, 7.97], [3.67, 7.84, 5.61], [8.41, 10.41, 8.86], [3.94, 4.94, 5.5], [0.43, 7.93, 6.18], [1.23, 1.46, 6.5], [3.46, 1.04, 10.68], [6.23, 1.02, 0.02], [5.95, 2.89, 6.02], [8.36, 4.31, 4.36], [10.14, 3.43, 10.09], [3.28, 3.86, 9.75], [7.51, 6.39, 3.14], [6.32, 6.0, 5.53], [4.35, 9.45, 2.94], [0.99, 1.78, 9.35], [8.29, 1.6, 5.07], [5.78, 10.43, 9.19], [9.74, 1.47, 7.41], [9.18, 11.2, 2.46], [10.96, 9.09, 1.69], [2.61, 4.21, 3.03], [10.68, 5.26, 5.93], [6.72, 8.8, 6.84], [7.95, 4.76, 9.8], [7.3, 2.01, 2.59], [2.36, 10.33, 1.32], [5.72, 3.99, 3.45]]}}, "density": {"method": "The volume that VASP's r²SCAN gave after the learned potential's quench.", "known_error": "Against 31 measured amorphous metals it was 3% high on average, and its root-mean-square error in a change was 9%.", "g_per_cm3": 15.0}, "resistivity": {"method": "Calculated by the Kubo–Greenwood formula, in r²SCAN without spin, by our plane-wave PAW DFT code, at 500 eV on a shifted 3×3×3 mesh. The formula's delta function is broadened to a half-width of 0.1 eV at 1/e of its height. The conductivity is averaged over the axes. The structure is VASP's relaxed one, with no thermal motion, so the temperature enters only by the Fermi function. Spin–orbit coupling, localisation beyond the cell, and a real sample's impurities, voids and surfaces are left out.", "known_error": "It narrowly missed our bar on 93 measured amorphous metals with under 40% of Mn, Fe and Co. It was about 10% low on average, and the root-mean-square error of the logarithm was 26% (32% among films), against 53% for one constant. By a split made afterwards, the 71 that are based on transition metals give 21% against 28%, with 83% of clearly different pairs in the right order, where our bar is 85%. All ten that measure over 300 µΩ cm came out at 0.4 to 0.7 of that. Only one of the 93 held nitrogen, and none was a boride or phosphide of an early transition metal.", "cautions": ["Some of these results are doubtful; see the notes after them."], "at_300_k_microohm_cm": 179.0, "at_other_broadenings_microohm_cm": {"0.05 eV": 176.0, "0.2 eV": 167.0, "0.4 eV": 158.0}, "notes_on_the_results": {"cautions": ["In this cell, the program found no broadening at which the conductivity is level at 300 K.", "Among the checked alloys that were calculated at 100 to 200 µΩ cm, one constant did as well as this method (22%), so a small difference from another such alloy may not be real."]}}, "density_of_states": {"method": "Our sums over the same levels, in r²SCAN without spin, by our plane-wave PAW DFT code, each broadened by exp(−x²/s²) with s = 0.15 eV, and counting both spins.", "known_error": "It wasn't checked against measurements. A measured Sommerfeld coefficient is larger than the bare one, by the electrons' coupling to vibrations and spins.", "at_the_fermi_level_per_ev_and_atom": 0.64}, "run_times": ["r²SCAN ground state and Kubo–Greenwood sums in our DFT code (100 atoms): 215 s on 16 vCPUs (AMD EPYC)."]}